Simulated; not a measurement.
{"formula": "CsAgSiAs2", "space_group": "Cmme", "property": "refractive index and optical absorption", "method": {"name": "r²SCAN+rVV10 by independent particles, moved to HSE06's gap, without excitons, local fields, phonons or spin–orbit coupling", "program": "dft", "known_error": "In our tests on 54 crystals with direct gaps over 1.2 eV, it missed the refractive index measured below the gap by 3% on average, while Abbe numbers were about a quarter too high, and absorption near the edge was often only half the measured."}, "notes": ["The onsets share the error of HSE06's gap. In our tests on 80 compounds of Cu or Ag, HSE06 missed the measured gap by 0.35 eV on average, and was usually too narrow."], "caution": "Some of these results are doubtful; see the notes after them.", "values": {"refractive_index_at_long_wavelengths": 2.84, "electronic_permittivity": 8.06, "refractive_index_at_589_nm": 3.11, "refractive_index_at_589_nm_by_polarisation": {"along a": 3.08, "along b": 2.71, "along c": 3.5}, "birefringence_at_long_wavelengths": 0.648, "birefringence_at_589_nm": 0.784, "abbe_number": null, "onset_of_direct_absorption_at_1_per_μm_eV": 1.13, "onset_above_band_gap_eV": 0.02, "onset_of_direct_absorption_at_10_per_μm_eV": 2.27, "direct_absorption_at_589_nm_per_μm": 6.0, "efficiency_of_an_ideal_solar_cell_0.5_μm_thick_by_direct_absorption_percent": 31.6}, "structure": {"cell": {"a": 6.142, "b": 13.63, "c": 6.817}, "sites": [["Cs", "4g", 0, 0.25, 0.2381], ["Ag", "4c", 0, 0, 0], ["Si", "4b", 0.25, 0, 0.5], ["As", "8m", 0, 0.0942, 0.6868]], "relaxed_in": "r²SCAN+rVV10", "starting_structure": "a calculated one from the Alexandria database"}, "ground_state": {"method": "r²SCAN+rVV10", "program": "dft", "energy_above_hull_meV_per_atom": 8, "magnetic_order": "none"}, "notes_on_the_results": {"notes": ["Every transition is moved up by 0.34 eV, which makes the least direct gap 1.10 eV, as in HSE06. That is also its band gap.", "The transition across r²SCAN+rVV10's least direct gap, at Γ, is allowed: its Kane energy 2|p|²/m is 2.05 eV, as a mean over polarisations (6.1 along a, 0.00 along b and 0.00 along c).", "Some polarisation reaches 1 per μm at 1.10 eV, and at 2.32 eV all of them do, a spread of 1.22 eV. By axis, it is first reached at 1.10 eV along a, 2.32 eV along b and 1.76 eV along c.", "Up to 8 eV, the mean ε₂, smoothed by 0.1 eV, has peaks of 3.8 at 2.7 eV and 14 at 4.4 eV.", "Light of 589 nm lies above the direct gap, so the index there is the real part of a complex one, which we haven't tested and which can change fast with the wavelength. The mean index rises by 0.1769 from 656 to 486 nm, for an Abbe number of 11.9, which doesn't count, since the crystal absorbs at or near those wavelengths.", "Sunlight (AM1.5G) offers 44.2 mA/cm² above the band gap of 1.10 eV, of which a film 500 nm thick on a mirror, with no reflection at its front, absorbs 42.4. With only the radiative loss of a perfect absorber with that gap, a film's efficiency would be 31.6%.", "The remaining notes are on the crystal's structure and ground state.", "At its size, the gap in r²SCAN+rVV10 is typically 20 to 40% too narrow, by our tests, and can be under half the real one."]}, "run_times": {"this_property": ["HSE06 single point with band energies (10 atoms, 48 k-points, bands at 3 k-points): 36 s on 16 vCPUs (Intel Xeon).", "r²SCAN+rVV10 single point with independent-particle optics (10 atoms, 120 k-points, 60-point k-mesh for the optics, 113 bands, k·p interpolation between the k-points): 1.7 min on 4 vCPUs (Intel Xeon).", "r²SCAN+rVV10 single point with independent-particle optics (10 atoms, 120 k-points, 1 k-point for the optics, 17 empty bands): 74 s on 4 vCPUs (Intel Xeon).", "Together these used 21 vCPU-minutes."]}}